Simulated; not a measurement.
{"formula": "Ag3Te2Cl2", "space_group": "C2/m", "property": "plasma frequency and Fermi velocity", "method": {"name": "r²SCAN+rVV10", "program": "The DFT code and BoltzTraP2 26.3.1", "known_error": "In our tests on 28 metals, its plasma frequencies missed the measured ones by 13% in the median and were mostly too high, most of all in the magnets Fe and FeSn, at 1.7 and 2.6 times the measured."}, "notes": ["BoltzTraP2 interpolated the bands from 352 irreducible k-points. The sums over the Fermi surface are at 300 K, without spin–orbit coupling. The plasma frequency is Drude's, unscreened. All electrons are taken to have one mean free path λ, which isn't calculated. Correlations that make electrons heavier are left out."], "structure": {"cell": {"a": 14.812, "b": 4.011, "c": 7.046, "beta": 124.33}, "sites": [["Ag", "2a", 0, 0, 0], ["Ag", "4i", 0.2942, 0, 0.3137], ["Te", "4i", 0.0856, 0, 0.7242], ["Cl", "4i", 0.3484, 0, 0.7466]], "relaxed_in": "r²SCAN+rVV10", "starting_structure": "a calculated one from the Alexandria database"}, "values": {"plasma_frequency_eV": 2.28, "rms_fermi_velocity_1e5_m_per_s": 3.95, "resistivity_times_mean_free_path_1e-16_ohm_m2": 42.6, "lowest_plasma_frequency_eV": 1.21, "highest_plasma_frequency_eV": 3.33, "resistivity_times_mean_free_path_along_best_axis_1e-16_ohm_m2": 25.8, "resistivity_times_mean_free_path_along_worst_axis_1e-16_ohm_m2": 85.6}, "ground_state": {"method": "r²SCAN+rVV10", "program": "dft", "energy_above_hull_meV_per_atom": 36, "magnetic_order": "none"}, "notes_on_the_results": {"notes": ["The plasma frequency is 3.33 eV along b, 1.75 at 13° from a and 1.21 at 13° from the normal to the ab plane, with a root mean square of 2.28. On their own k-mesh, these sums have 0.32 states per eV and atom at the Fermi level.", "The resistivity times λ is 25.8 × 10⁻¹⁶ Ω m² along b, 50.0 at 14° from a and 85.6 at 14° from the normal to the ab plane, with a harmonic mean of 42.6."]}, "run_times": {"this_property": ["r²SCAN+rVV10 single point with band energies, 3 runs (7 atoms, 288 k-points): from 10 s (bands at 137 k-points) to 12 s (bands at 320 k-points) on 16 vCPUs (Intel Xeon), summing to 34 s.", "BoltzTraP2, band interpolation and Boltzmann transport, 2 runs (7 atoms, 3 bands): 4 s (137 irreducible k-points) and 4 s (352 irreducible k-points) on 4 vCPUs (AMD EPYC).", "Together these used 9.6 vCPU-minutes."]}}